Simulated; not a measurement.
{"material": "amorphous BaO on SiGe₃", "family": "amorphous insulators on silicon, germanium and other cubic channels", "design": {"channel": "SiGe3", "host": "Ba", "guest": null, "share": 0.2, "nitrogen": 0}, "what": "one periodic stack of amorphous BaO and SiGe₃(001), with two interfaces", "formula": "Ba53Ge64O69Si24", "method": "A stack is periodic, with two abrupt interfaces on SiGe₃(001), and has no native oxide, interlayer, hydrogen or fixed charge. The insulator has just enough extra anions to take the electrons of the faces' cut bonds. The channel is an unstrained, ordered cell of eight atoms, and not a random alloy. The insulator was melted and quenched between the faces by the learned potential PET-MAD, with every mass set to 25 u, under restraints that keep the channel whole, its back bonds free of anions, the anions apart and the film unpolarised. Then r²SCAN relaxed it for up to about eight steps at one k-point, with the channel's inner planes held, and lined up the two sides by the potentials at their atoms. The insulator's edges are medians over 6 cells of the glass alone, which PET-MAD quenched and r²SCAN relaxed. They are from PBE0 with 1/ε∞ of exact exchange, in one snapshot of PET-MAD's zero-point and 300 K vibrations. The channel's edges are HSE06's at r²SCAN's lattice, with the valence edge raised as spin–orbit coupling raises r²SCAN's. The code is our DFT code, but for the channel's lattice and spin–orbit shift and the glass's ε∞, which are VASP's.", "check_against_measurements": {"summary": "This method failed its check, against internal photoemission from one group on 12 channels and photoemission from seven groups on silicon. Between channels, a change in the insulator's conduction edge over the channel's valence edge was 0.68 eV off (root mean square), where 0.5 was allowed and predicting no change gives 0.70. A change of insulator was 0.69 eV off for electrons, against 0.64, and 0.87 for holes, against 0.92. Without silica, both were about twice as far off as predicting no change. Against internal photoemission, the conduction edges of insulators other than silica lay 0.5 eV too low on silicon, on average, and 0.5 eV too high on germanium. Barriers for holes were 0.7 eV too high on average, and Al₂O₃'s and HfO₂'s on silicon 0.9 to 2.3 eV too high. Nine of the alloy channels weren't compared, SiGe among them. The channel's gap, which the barrier for electrons subtracts, is unchecked, as are the density, the permittivity and the bonds.", "properties": {}}, "caveats": ["The potential feels no long-range field, and it sets where the ions near the interface end up, and so the interface's dipole. Melting eight pairs again in r²SCAN moved their mean barriers by up to 0.7 eV, and the standard errors leave that out.", "A stack has a gap if r²SCAN gives it over 0.3 eV at its one k-point. The others are averaged in, and the mean is unsound if they are the majority.", "By our own rule, a cell is partly crystallised if its cations' strongest Bragg peak is over half a perfect crystal's. Glassy ones have 0.15 to 0.4 of it, and some lie between.", "The hybrid's gaps of these glasses can miss those of real films by about 2 eV either way. Silica's is 9.9 eV against a measured 8.9 (Afanas'ev and Stesmans, 2000)."], "this_stack": {"electron_barrier_ev": 1.2, "hole_barrier_ev": 1.678, "r2scan_gap_at_one_k_point_ev": 0.518}, "mean_of_all_stacks": {"electron_barrier_ev": 1.298, "hole_barrier_ev": 1.581, "percent_with_a_gap": 100.0}, "partly_crystallised": false, "strongest_bragg_peak_of_the_cations": 0.296, "mean_atom_of_the_channel_faces": {"bonds_to_insulator_anions": 1.938, "bonds_to_insulator_cations": 0.0, "bonds_along_the_face": 0.125, "share_with_under_four_bonds": 0.0}, "largest_force_left_ev_angstrom": 1.374, "quench_ps": 14.4, "structure_from_learned_potential": {"lattice_angstrom": [[11.229, 0.0, 0.0], [0.0, 11.229, 0.0], [0.0, 0.0, 39.403]], "sites_fractional": [["Ge", 0.0221, 0.018, 0.355], ["Ge", 0.239, 0.2441, 0.3575], ["Ge", 0.9954, 0.4837, 0.3558], ["Ge", 0.2735, 0.7705, 0.3559], ["Ge", 0.4953, 0.9854, 0.3549], ["Ge", 0.7703, 0.2682, 0.3549], ["Ge", 0.5235, 0.5135, 0.3574], ["Ge", 0.7393, 0.7367, 0.3561], ["Ge", 0.377, 0.1274, 0.3217], ["Ge", 0.3772, 0.6205, 0.3218], ["Ge", 0.8753, 0.1222, 0.3202], ["Ge", 0.8785, 0.6233, 0.3211], ["Si", 0.1326, 0.3779, 0.3198], ["Si", 0.1337, 0.8798, 0.3203], ["Si", 0.6324, 0.3806, 0.3201], ["Si", 0.6322, 0.8754, 0.3198], ["Si", 0.2531, 0.003, 0.2854], ["Si", 0.252, 0.5014, 0.2856], ["Si", 0.7506, 0.9997, 0.2853], ["Si", 0.7525, 0.5021, 0.2851], ["Ge", 0.003, 0.2523, 0.2855], ["Ge", 0.0042, 0.7536, 0.2864], ["Ge", 0.5038, 0.254, 0.2864], ["Ge", 0.5019, 0.7507, 0.2858], ["Ge", 0.1264, 0.1236, 0.2494], ["Ge", 0.3736, 0.3764, 0.2494], ["Ge", 0.1264, 0.6236, 0.2494], ["Ge", 0.3736, 0.8764, 0.2494], ["Ge", 0.6264, 0.1236, 0.2494], ["Ge", 0.8736, 0.3764, 0.2494], ["Ge", 0.6264, 0.6236, 0.2494], ["Ge", 0.8736, 0.8764, 0.2494], ["Ge", 0.0014, 0.9986, 0.2129], ["Ge", 0.2486, 0.2514, 0.2129], ["Ge", 0.0014, 0.4986, 0.2129], ["Ge", 0.2486, 0.7514, 0.2129], ["Ge", 0.5014, 0.9986, 0.2129], ["Ge", 0.7486, 0.2514, 0.2129], ["Ge", 0.5014, 0.4986, 0.2129], ["Ge", 0.7486, 0.7514, 0.2129], ["Ge", 0.3736, 0.1236, 0.1773], ["Ge", 0.3736, 0.6236, 0.1773], ["Ge", 0.8736, 0.1236, 0.1773], ["Ge", 0.8736, 0.6236, 0.1773], ["Si", 0.1264, 0.3764, 0.1773], ["Si", 0.1264, 0.8764, 0.1773], ["Si", 0.6264, 0.3764, 0.1773], ["Si", 0.6264, 0.8764, 0.1773], ["Si", 0.2486, 0.9986, 0.1425], ["Si", 0.2486, 0.4986, 0.1425], ["Si", 0.7486, 0.9986, 0.1425], ["Si", 0.7486, 0.4986, 0.1425], ["Ge", 0.0014, 0.2514, 0.1425], ["Ge", 0.0014, 0.7514, 0.1425], ["Ge", 0.5014, 0.2514, 0.1425], ["Ge", 0.5014, 0.7514, 0.1425], ["Ge", 0.1264, 0.1236, 0.1069], ["Ge", 0.3736, 0.3764, 0.1069], ["Ge", 0.1264, 0.6236, 0.1069], ["Ge", 0.3736, 0.8764, 0.1069], ["Ge", 0.6264, 0.1236, 0.1069], ["Ge", 0.8736, 0.3764, 0.1069], ["Ge", 0.6264, 0.6236, 0.1069], ["Ge", 0.8736, 0.8764, 0.1069], ["Ge", 0.0018, 0.998, 0.0709], ["Ge", 0.2524, 0.2453, 0.07], ["Ge", 0.9992, 0.4973, 0.0688], ["Ge", 0.2461, 0.7548, 0.0693], ["Ge", 0.498, 0.998, 0.0683], ["Ge", 0.747, 0.2558, 0.0696], ["Ge", 0.4946, 0.5054, 0.0707], ["Ge", 0.7498, 0.7509, 0.0709], ["Ge", 0.3642, 0.1142, 0.0306], ["Ge", 0.3684, 0.6263, 0.0325], ["Ge", 0.866, 0.1175, 0.0361], ["Ge", 0.8673, 0.6236, 0.0332], ["Si", 0.1291, 0.3686, 0.0351], ["Si", 0.139, 0.8943, 0.0347], ["Si", 0.6281, 0.3932, 0.036], ["Si", 0.6271, 0.8715, 0.0345], ["Si", 0.2396, 0.058, 0.979], ["Si", 0.2649, 0.4725, 0.9995], ["Si", 0.7681, 0.9754, 0.9997], ["Si", 0.6988, 0.5485, 0.9986], ["Ge", 0.0108, 0.2249, 0.0021], ["Ge", 0.9938, 0.7746, 0.0046], ["Ge", 0.4937, 0.2709, 0.0039], ["Ge", 0.5386, 0.7142, 0.0002], ["Ba", 0.3828, 0.3561, 0.926], ["O", 0.0286, 0.7239, 0.9638], ["O", 0.1948, 0.4239, 0.553], ["Ba", 0.6259, 0.3906, 0.5143], ["Ba", 0.8124, 0.7147, 0.6753], ["Ba", 0.6511, 0.3429, 0.6764], ["O", 0.9831, 0.9324, 0.4744], ["O", 0.4818, 0.239, 0.5419], ["Ba", 0.1996, 0.8537, 0.6757], ["O", 0.5399, 0.0274, 0.3961], ["O", 0.3788, 0.9637, 0.6951], ["O", 0.8016, 0.6846, 0.5588], ["Ba", 0.9356, 0.0844, 0.6803], ["Ba", 0.7839, 0.5074, 0.5973], ["O", 0.1903, 0.5761, 0.7167], ["O", 0.457, 0.3574, 0.7101], ["O", 0.8865, 0.3718, 0.3675], ["Ba", 0.1846, 0.8998, 0.5058], ["Ba", 0.5341, 0.7097, 0.6127], ["O", 0.2964, 0.1561, 0.9536], ["O", 0.3818, 0.565, 0.8974], ["Ba", 0.5921, 0.6367, 0.9115], ["O", 0.1776, 0.9164, 0.782], ["O", 0.3808, 0.3863, 0.9928], ["Ba", 0.9992, 0.436, 0.518], ["O", 0.0361, 0.2785, 0.4739], ["O", 0.0906, 0.2236, 0.7071], ["Ba", 0.5001, 0.0158, 0.9427], ["Ba", 0.7559, 0.9931, 0.426], ["Ba", 0.1313, 0.12, 0.4346], ["O", 0.2338, 0.729, 0.3974], ["Ba", 0.9479, 0.2746, 0.8393], ["O", 0.5065, 0.7642, 0.9583], ["Ba", 0.9626, 0.5053, 0.9434], ["O", 0.8301, 0.3318, 0.5491], ["O", 0.699, 0.1178, 0.7146], ["Ba", 0.5826, 0.0166, 0.6682], ["Ba", 0.2586, 0.5183, 0.4247], ["Ba", 0.2529, 0.9192, 0.5873], ["O", 0.2587, 0.9302, 0.9622], ["O", 0.243, 0.2796, 0.8785], ["O", 0.9013, 0.0851, 0.8032], ["Ba", 0.4059, 0.1711, 0.8404], ["Ba", 0.2677, 0.2317, 0.5165], ["Ba", 0.0147, 0.7537, 0.4202], ["O", 0.3353, 0.1619, 0.7573], ["O", 0.1487, 0.0897, 0.5491], ["O", 0.6301, 0.5619, 0.6519], ["O", 0.8718, 0.8765, 0.9918], ["Ba", 0.8769, 0.8646, 0.5887], ["O", 0.2766, 0.2844, 0.3993], ["O", 0.1088, 0.3478, 0.8013], ["Ba", 0.5535, 0.2327, 0.7609], ["Ba", 0.3882, 0.9471, 0.7607], ["Ba", 0.5156, 0.2395, 0.4224], ["O", 0.6807, 0.1797, 0.473], ["O", 0.1257, 0.0232, 0.637], ["Ba", 0.6413, 0.6324, 0.4382], ["O", 0.9501, 0.8661, 0.7109], ["O", 0.545, 0.2199, 0.6346], ["O", 0.7194, 0.8612, 0.6375], ["O", 0.1446, 0.6534, 0.4769], ["Ba", 0.8838, 0.6423, 0.8527], ["Ba", 0.04, 0.9224, 0.8351], ["O", 0.039, 0.5239, 0.3971], ["Ba", 0.0522, 0.434, 0.6826], ["Ba", 0.3119, 0.6084, 0.5225], ["Ba", 0.8925, 0.1152, 0.5086], ["Ba", 0.7176, 0.1793, 0.5898], ["O", 0.5715, 0.118, 0.8879], ["O", 0.5753, 0.0315, 0.7967], ["O", 0.6131, 0.8499, 0.4642], ["O", 0.7564, 0.0009, 0.5495], ["O", 0.5388, 0.5364, 0.5689], ["O", 0.7897, 0.7783, 0.3963], ["Ba", 0.7077, 0.9927, 0.8515], ["Ba", 0.2365, 0.7179, 0.9315], ["O", 0.5527, 0.2419, 0.9634], ["Ba", 0.262, 0.4718, 0.8473], ["O", 0.9832, 0.9741, 0.3961], ["O", 0.6262, 0.6308, 0.3695], ["O", 0.4844, 0.467, 0.3984], ["O", 0.8919, 0.4105, 0.8891], ["Ba", 0.0801, 0.2212, 0.6036], ["O", 0.9487, 0.5925, 0.6382], ["O", 0.3216, 0.0554, 0.4678], ["O", 0.9178, 0.0794, 0.8881], ["O", 0.7402, 0.781, 0.8838], ["O", 0.7268, 0.2282, 0.3959], ["O", 0.3874, 0.8753, 0.3685], ["O", 0.2075, 0.5049, 0.9635], ["O", 0.0444, 0.7444, 0.8839], ["Ba", 0.7831, 0.9682, 0.7635], ["O", 0.1252, 0.1349, 0.3675], ["O", 0.4855, 0.558, 0.4832], ["O", 0.7273, 0.5164, 0.9595], ["O", 0.9119, 0.7847, 0.8027], ["O", 0.8202, 0.5519, 0.4725], ["Ba", 0.4143, 0.8816, 0.4365], ["Ba", 0.8786, 0.3753, 0.435], ["Ba", 0.5572, 0.0393, 0.513], ["Ba", 0.7528, 0.2336, 0.9267], ["Ba", 0.4184, 0.3632, 0.5944], ["Ba", 0.0596, 0.7488, 0.755], ["O", 0.8759, 0.2363, 0.633], ["Ba", 0.8992, 0.8754, 0.9228], ["Ba", 0.2804, 0.395, 0.7613], ["O", 0.3066, 0.7223, 0.6308], ["Ba", 0.307, 0.1892, 0.6862], ["Ba", 0.0927, 0.1826, 0.9164], ["O", 0.0993, 0.0991, 0.9849], ["O", 0.407, 0.8311, 0.5388], ["O", 0.9549, 0.2846, 0.9639], ["Ba", 0.9304, 0.7302, 0.5058], ["Ba", 0.3671, 0.5412, 0.6791], ["O", 0.7247, 0.0253, 0.9638], ["Ba", 0.6012, 0.7227, 0.5236], ["Ba", 0.1012, 0.1406, 0.7663], ["O", 0.2278, 0.3955, 0.6435], ["O", 0.4177, 0.3634, 0.8128], ["Ba", 0.1385, 0.597, 0.6023], ["O", 0.1021, 0.7776, 0.5596]]}, "structure_after_r2scan": {"lattice_angstrom": [[11.229, 0.0, 0.0], [0.0, 11.229, 0.0], [0.0, 0.0, 39.403]], "sites_fractional": [["Ge", 0.0193, 0.0152, 0.3536], ["Ge", 0.2341, 0.2418, 0.3569], ["Ge", 0.9912, 0.4808, 0.3559], ["Ge", 0.2705, 0.7681, 0.3548], ["Ge", 0.4923, 0.9827, 0.354], ["Ge", 0.7688, 0.2654, 0.3536], ["Ge", 0.521, 0.513, 0.3554], ["Ge", 0.7359, 0.7357, 0.3553], ["Ge", 0.3758, 0.1274, 0.3216], ["Ge", 0.3741, 0.6193, 0.3207], ["Ge", 0.874, 0.1207, 0.3192], ["Ge", 0.8772, 0.6224, 0.3211], ["Si", 0.1298, 0.3776, 0.3199], ["Si", 0.1318, 0.878, 0.3195], ["Si", 0.6316, 0.3789, 0.3194], ["Si", 0.6313, 0.8757, 0.3194], ["Si", 0.2527, 0.0024, 0.285], ["Si", 0.2495, 0.4994, 0.2849], ["Si", 0.7495, 0.9989, 0.2844], ["Si", 0.7522, 0.5015, 0.2846], ["Ge", 0.0025, 0.2518, 0.2851], ["Ge", 0.0028, 0.752, 0.2857], ["Ge", 0.5028, 0.253, 0.2857], ["Ge", 0.5014, 0.7503, 0.2854], ["Ge", 0.1264, 0.1236, 0.2494], ["Ge", 0.3736, 0.3764, 0.2494], ["Ge", 0.1264, 0.6236, 0.2494], ["Ge", 0.3736, 0.8764, 0.2494], ["Ge", 0.6264, 0.1236, 0.2494], ["Ge", 0.8736, 0.3764, 0.2494], ["Ge", 0.6264, 0.6236, 0.2494], ["Ge", 0.8736, 0.8764, 0.2494], ["Ge", 0.0014, 0.9986, 0.2129], ["Ge", 0.2486, 0.2514, 0.2129], ["Ge", 0.0014, 0.4986, 0.2129], ["Ge", 0.2486, 0.7514, 0.2129], ["Ge", 0.5014, 0.9986, 0.2129], ["Ge", 0.7486, 0.2514, 0.2129], ["Ge", 0.5014, 0.4986, 0.2129], ["Ge", 0.7486, 0.7514, 0.2129], ["Ge", 0.3736, 0.1236, 0.1773], ["Ge", 0.3736, 0.6236, 0.1773], ["Ge", 0.8736, 0.1236, 0.1773], ["Ge", 0.8736, 0.6236, 0.1773], ["Si", 0.1264, 0.3764, 0.1773], ["Si", 0.1264, 0.8764, 0.1773], ["Si", 0.6264, 0.3764, 0.1773], ["Si", 0.6264, 0.8764, 0.1773], ["Si", 0.2486, 0.9986, 0.1425], ["Si", 0.2486, 0.4986, 0.1425], ["Si", 0.7486, 0.9986, 0.1425], ["Si", 0.7486, 0.4986, 0.1425], ["Ge", 0.0014, 0.2514, 0.1425], ["Ge", 0.0014, 0.7514, 0.1425], ["Ge", 0.5014, 0.2514, 0.1425], ["Ge", 0.5014, 0.7514, 0.1425], ["Ge", 0.1264, 0.1236, 0.1069], ["Ge", 0.3736, 0.3764, 0.1069], ["Ge", 0.1264, 0.6236, 0.1069], ["Ge", 0.3736, 0.8764, 0.1069], ["Ge", 0.6264, 0.1236, 0.1069], ["Ge", 0.8736, 0.3764, 0.1069], ["Ge", 0.6264, 0.6236, 0.1069], ["Ge", 0.8736, 0.8764, 0.1069], ["Ge", 0.0007, 0.0038, 0.07], ["Ge", 0.2513, 0.248, 0.0708], ["Ge", 0.9987, 0.4981, 0.0694], ["Ge", 0.2551, 0.7495, 0.0692], ["Ge", 0.4989, 0.9977, 0.0687], ["Ge", 0.7467, 0.2555, 0.0702], ["Ge", 0.4952, 0.5039, 0.0709], ["Ge", 0.7486, 0.752, 0.0707], ["Ge", 0.3652, 0.1175, 0.0325], ["Ge", 0.371, 0.6212, 0.0311], ["Ge", 0.863, 0.1205, 0.0349], ["Ge", 0.8616, 0.6179, 0.0337], ["Si", 0.1275, 0.3716, 0.0359], ["Si", 0.1225, 0.8694, 0.0366], ["Si", 0.6263, 0.3897, 0.036], ["Si", 0.6264, 0.8724, 0.0339], ["Si", 0.2379, 0.0507, 0.9847], ["Si", 0.2636, 0.4671, 0.9992], ["Si", 0.7692, 0.9739, 0.9991], ["Si", 0.694, 0.5447, 0.9985], ["Ge", 0.0103, 0.2308, 0.003], ["Ge", 0.9829, 0.7628, 0.0026], ["Ge", 0.4928, 0.2677, 0.0047], ["Ge", 0.539, 0.7146, 0.9997], ["Ba", 0.3914, 0.3517, 0.9255], ["O", 0.0261, 0.7198, 0.9623], ["O", 0.1734, 0.413, 0.5525], ["Ba", 0.6078, 0.3876, 0.5104], ["Ba", 0.7874, 0.7042, 0.6737], ["Ba", 0.6354, 0.341, 0.6743], ["O", 0.9605, 0.9269, 0.4725], ["O", 0.4602, 0.236, 0.5398], ["Ba", 0.1935, 0.8545, 0.6763], ["O", 0.5354, 0.0219, 0.3953], ["O", 0.3786, 0.9586, 0.6955], ["O", 0.7684, 0.6895, 0.5559], ["Ba", 0.9244, 0.0793, 0.6809], ["Ba", 0.7496, 0.5144, 0.5939], ["O", 0.1799, 0.5647, 0.7178], ["O", 0.4469, 0.3523, 0.7094], ["O", 0.882, 0.3697, 0.3673], ["Ba", 0.172, 0.8788, 0.5025], ["Ba", 0.5051, 0.7104, 0.6104], ["O", 0.2935, 0.1117, 0.9509], ["O", 0.384, 0.5627, 0.8991], ["Ba", 0.5951, 0.6361, 0.9112], ["O", 0.1696, 0.9073, 0.7784], ["O", 0.3753, 0.3762, 0.9925], ["Ba", 0.9751, 0.4303, 0.5182], ["O", 0.0177, 0.2691, 0.4747], ["O", 0.0824, 0.2218, 0.7076], ["Ba", 0.5095, 0.0131, 0.9416], ["Ba", 0.7518, 0.9865, 0.4266], ["Ba", 0.1167, 0.1174, 0.4335], ["O", 0.2318, 0.7278, 0.3964], ["Ba", 0.936, 0.27, 0.8381], ["O", 0.502, 0.7629, 0.9579], ["Ba", 0.9589, 0.5026, 0.943], ["O", 0.8014, 0.3427, 0.5494], ["O", 0.695, 0.1155, 0.7134], ["Ba", 0.5754, 0.0133, 0.6666], ["Ba", 0.2622, 0.5195, 0.426], ["Ba", 0.2218, 0.9092, 0.5852], ["O", 0.2375, 0.9077, 0.9826], ["O", 0.2561, 0.2762, 0.8801], ["O", 0.8963, 0.0767, 0.8026], ["Ba", 0.4093, 0.1714, 0.8382], ["Ba", 0.2466, 0.2206, 0.5155], ["Ba", 0.011, 0.7485, 0.4194], ["O", 0.3326, 0.1559, 0.7599], ["O", 0.1126, 0.0832, 0.5474], ["O", 0.5967, 0.5542, 0.6499], ["O", 0.8737, 0.8759, 0.9914], ["Ba", 0.848, 0.8616, 0.5873], ["O", 0.2703, 0.2826, 0.3985], ["O", 0.1095, 0.3359, 0.8041], ["Ba", 0.5536, 0.2218, 0.7586], ["Ba", 0.3846, 0.9421, 0.7606], ["Ba", 0.5094, 0.2382, 0.419], ["O", 0.6483, 0.1957, 0.4701], ["O", 0.1362, 0.0281, 0.6391], ["Ba", 0.627, 0.6297, 0.4364], ["O", 0.9262, 0.8557, 0.7102], ["O", 0.5298, 0.2172, 0.6334], ["O", 0.6902, 0.8444, 0.6351], ["O", 0.1302, 0.66, 0.4752], ["Ba", 0.8873, 0.6414, 0.8534], ["Ba", 0.0414, 0.9189, 0.8329], ["O", 0.0349, 0.5221, 0.3968], ["Ba", 0.041, 0.431, 0.6836], ["Ba", 0.292, 0.5947, 0.5225], ["Ba", 0.9051, 0.0999, 0.5127], ["Ba", 0.7029, 0.1816, 0.5877], ["O", 0.5793, 0.1207, 0.8882], ["O", 0.5744, 0.0286, 0.7965], ["O", 0.6021, 0.847, 0.4634], ["O", 0.7377, 0.004, 0.5479], ["O", 0.511, 0.5366, 0.5653], ["O", 0.7829, 0.7753, 0.396], ["Ba", 0.7106, 0.992, 0.8498], ["Ba", 0.242, 0.7092, 0.9333], ["O", 0.55, 0.2327, 0.9645], ["Ba", 0.2599, 0.4664, 0.8473], ["O", 0.9778, 0.9699, 0.3941], ["O", 0.6194, 0.6331, 0.3674], ["O", 0.4817, 0.4658, 0.3961], ["O", 0.8913, 0.4106, 0.8889], ["Ba", 0.0714, 0.2167, 0.6045], ["O", 0.9229, 0.5796, 0.6376], ["O", 0.2966, 0.0426, 0.4668], ["O", 0.9229, 0.0854, 0.8872], ["O", 0.7445, 0.7814, 0.8844], ["O", 0.724, 0.2199, 0.3939], ["O", 0.3844, 0.8725, 0.3667], ["O", 0.2061, 0.5001, 0.9632], ["O", 0.0501, 0.7513, 0.8831], ["Ba", 0.7806, 0.9581, 0.7617], ["O", 0.1204, 0.1328, 0.3661], ["O", 0.4496, 0.5602, 0.4765], ["O", 0.7241, 0.5121, 0.9595], ["O", 0.9097, 0.7782, 0.8026], ["O", 0.7951, 0.5394, 0.4725], ["Ba", 0.4034, 0.8784, 0.4351], ["Ba", 0.8614, 0.366, 0.4353], ["Ba", 0.548, 0.0456, 0.5104], ["Ba", 0.7553, 0.2327, 0.9254], ["Ba", 0.4002, 0.3589, 0.5923], ["Ba", 0.0489, 0.7384, 0.7528], ["O", 0.8673, 0.2009, 0.6301], ["Ba", 0.9047, 0.8795, 0.9214], ["Ba", 0.2784, 0.3883, 0.7606], ["O", 0.28, 0.721, 0.6298], ["Ba", 0.2954, 0.1838, 0.6836], ["Ba", 0.0981, 0.1847, 0.9166], ["O", 0.102, 0.103, 0.99], ["O", 0.3759, 0.8197, 0.5382], ["O", 0.9591, 0.2833, 0.9637], ["Ba", 0.9036, 0.7272, 0.5044], ["Ba", 0.3548, 0.5356, 0.6772], ["O", 0.7293, 0.0241, 0.9629], ["Ba", 0.5718, 0.7221, 0.5213], ["Ba", 0.099, 0.135, 0.7662], ["O", 0.2126, 0.3924, 0.643], ["O", 0.418, 0.3664, 0.8124], ["Ba", 0.1136, 0.5886, 0.6018], ["O", 0.0674, 0.7678, 0.558]]}, "definitions": "The barrier for holes is the channel's valence edge less the insulator's, and that for electrons is the insulator's conduction edge less the channel's. By our own rule, the glass's valence edge passes over one filled level for every 20 anions, which in oxides usually puts it 0.2 to 0.7 eV under the highest, and with nitrogen can put it further. Its conduction edge passes over up to as many empty levels that are spread over fewer than ten atoms.", "run_times": ["r²SCAN and HSE06 on the channel's crystal in our DFT code (8 atoms): 227 s on 16 vCPUs (AMD EPYC).", "melt, quench and vibrations of the glass with PET-MAD, 6 runs (88 atoms): 935 to 1,506 s each on 4 vCPUs (AMD EPYC).", "r²SCAN relaxation of the glass in our DFT code, 6 runs (88 atoms): 201 to 2,735 s each on 16 vCPUs (AMD EPYC, Intel Xeon).", "levels of the glass in our DFT code, once with HSE06 and twice with dielectric-dependent PBE0, 6 runs (88 atoms): 299 to 526 s each on 16 vCPUs (AMD EPYC, Intel Xeon).", "melt and quench of the insulator on the channel with PET-MAD, 10 runs (210 atoms): 761 to 1,339 s each on 16 vCPUs (AMD EPYC, Intel Xeon).", "r²SCAN relaxation of the stack in our DFT code, 10 runs (210 atoms): 324 to 861 s each on 16 vCPUs (AMD EPYC, Intel Xeon)."]}